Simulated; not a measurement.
{"material": "amorphous SiO₂/largely crystalline HfO₂ with an oxide layer of 50% Al and 50% Eu", "family": "dipole layers between amorphous silica and largely crystalline hafnia", "design": {"dopant": "Eu", "codopant": "Al", "share": 50}, "added_cations_1e14_per_cm2": {"Al": 3.63, "Eu": 3.63}, "method": "Learned potentials made this structure. NEP89 quenched the two films, and PET-MAD relaxed them, and then, with every mass set to 25 u, melted the middle of the stack at 5000 K, held it at 3200 K for 4.5 ps, cooled it to 1400 K in 9 ps and then to 100 K, and relaxed it. r²SCAN in VASP at 420 eV (PAW, Γ point, dipole correction) then relaxed it for up to 12 steps, towards 0.12 eV/Å. Atoms tagged 0 stayed where the potentials put them, and those tagged 2 moved as one body. A threshold shift is the vacuum step of a blank, which is the same stack with a layer of HfO₂, less this stack's. The learned potential is poor for open 4f shells, so it melted Y in place of Eu, and only the DFT relaxation tells the two apart. There Eu is trivalent, with its 4f electrons held in the core, so their levels are left out of the gap. Our DFT code has no PAW file of Eu, Gd or Yb with 4f in the core, so VASP calculated these cells. The undoped ones are our DFT code's.", "check_against_measurements": "This method missed its check: for six elements, differences between mean shifts were 0.32 V off, where 0.25 was allowed and predicting no change gives 0.44. That supports a large change's direction, and not its size. The other quantities are unchecked. Measured with Al alone, in other stacks: +40 mV for each 10¹⁴/cm² (Suarez-Segovia et al., IEEE Electron Device Letters), and +0.12 V for 0.56 nm of its oxide (Zheng et al., IEEE Transactions on Electron Devices, 2022). No measured shift was compared for Eu.", "limits": "There is no silicon channel, gate metal or fixed charge, and the layer was put at the interface by hand. The potentials have no explicit long-range electrostatics. PET-MAD's energies favour large dipoles more than r²SCAN's do, so it probably exaggerates differences between layers. The slab's free faces can set its gap. The melt's height is fixed by an assumed volume for each oxide, which the added thickness mostly repeats.", "note": "This is one small glass. Its step scatters from glass to glass by 0.6 to 1.2 V, depending on the layer, so only the mean of many is a prediction. A state's shares are of its weight inside VASP's PAW spheres, and another division would give other shares.", "zero_of_the_shifts": "The blank only adds HfO₂ to HfO₂, which should shift nothing, yet its vacuum step lies 0.26 ± 0.05 V from that of the stack with no layer, for an unknown cause. So the zero of these shifts is unsure by about that much, and those from the blank were mostly more negative than the measured ones. This layer's mean shift is negative from the blank and positive from the stack with no layer, so the calculation doesn't show which way it moves a threshold.", "threshold_shift_of_all_cells_V": {"mean": -0.202, "standard_error": 0.072, "cells": 128, "mean_from_the_stack_with_no_layer": 0.062}, "r2SCAN": {"vacuum_step_hafnia_less_silica_eV": -0.988, "slab_gap_eV": 3.732, "highest_filled_state_shares": {"Si": 0.0, "O": 0.92, "Hf": 0.08, "Eu": 0.0, "Al": 0.0}, "lowest_empty_state_shares": {"Si": 0.0, "O": 0.18, "Hf": 0.81, "Eu": 0.01, "Al": 0.0}, "threshold_shift_V": -0.173, "largest_force_left_eV_per_angstrom": 0.271, "dopants": {"Al": {"effective_coordination_number": 4.21, "oxygen_bond_angstrom": 1.786, "share_of_its_oxygens_on_Si": 0.14, "share_of_its_oxygens_on_Hf": 0.71}, "Eu": {"effective_coordination_number": 5.17, "oxygen_bond_angstrom": 2.292, "share_of_its_oxygens_on_Si": 0.45, "share_of_its_oxygens_on_Hf": 0.45}}, "Si_O_Si_bridges": 42, "oxygens_on_one_Si": 12, "O_O_bonds": 0}, "structure_from_the_learned_potentials": {"cell_angstrom": [10.5, 10.5, 29.0], "elements": "Si Si O O Si O Si O Si Si O O O O O O Si O O Si O O Si O O O O O Si O O O O Si O O Si Si O O Si O Si Si O O Si Si O O O O O O Si O O O O O O O Si O O Si O Si Si O O Si O O O O O O Hf O Hf O O O Hf O O O O O O O Hf O O Hf O O O Hf O Hf Hf Hf Hf O Hf O Hf Hf O Hf O O O O O Hf O O Hf Hf O O Hf Hf O O O O O O O O O Hf Hf O O O Hf O Hf Hf O Eu O O O O Eu Eu Al Eu O Al Al O Al O O O O O", "tags": "01010000111000011101111001001111111001100001110001010110001110011110111022211112211121111122122211112122122121122121211221212111121112221121111211111111111111111111", "positions_angstrom": [[4.026, 0.804, 6.045], [7.845, 4.447, 11.081], [7.85, 9.579, 5.199], [10.361, 6.359, 13.521], [6.425, 9.243, 5.957], [7.815, 1.216, 8.413], [9.622, 6.257, 5.874], [5.628, 2.714, 8.692], [4.872, 8.287, 10.392], [10.396, 4.72, 13.052], [1.277, 4.226, 12.275], [0.784, 2.546, 5.354], [5.471, 4.987, 5.405], [0.204, 5.222, 5.174], [9.85, 6.064, 7.493], [6.055, 7.676, 9.487], [6.963, 2.166, 9.44], [1.674, 0.026, 9.743], [6.724, 6.075, 7.466], [6.456, 6.149, 9.09], [0.52, 4.52, 9.826], [10.464, 4.152, 14.547], [1.842, 4.561, 10.795], [9.876, 7.841, 5.527], [8.093, 5.905, 5.365], [4.738, 7.6, 11.861], [2.8, 4.302, 5.293], [1.184, 4.244, 7.367], [9.009, 7.356, 13.302], [6.522, 1.486, 10.845], [1.577, 6.478, 8.582], [2.782, 2.228, 8.676], [3.285, 3.863, 10.368], [4.02, 3.324, 8.814], [5.262, 5.254, 9.698], [3.598, 0.368, 7.579], [8.024, 10.09, 8.323], [2.121, 7.268, 9.863], [3.461, 8.11, 9.58], [4.524, 2.376, 5.889], [1.084, 0.961, 5.657], [5.212, 10.276, 5.573], [9.383, 9.387, 5.769], [8.744, 9.317, 11.258], [6.56, 4.166, 12.074], [0.162, 0.62, 14.735], [1.238, 4.073, 5.755], [2.177, 0.593, 8.367], [4.113, 4.438, 7.546], [5.239, 0.552, 12.988], [6.049, 7.687, 5.558], [5.184, 9.845, 10.651], [2.629, 0.649, 5.177], [8.267, 9.408, 9.735], [6.118, 0.18, 11.683], [6.734, 9.429, 7.559], [9.28, 9.691, 7.374], [1.032, 0.646, 7.245], [7.719, 5.771, 10.103], [9.175, 4.472, 12.032], [0.933, 8.183, 10.424], [10.432, 10.447, 5.076], [4.257, 4.004, 5.989], [8.0, 3.296, 9.935], [7.743, 6.41, 13.589], [1.131, 9.68, 11.044], [10.12, 10.176, 11.435], [0.467, 5.274, 8.387], [1.452, 0.769, 15.672], [7.49, 9.904, 12.131], [2.189, 9.664, 12.209], [6.55, 6.152, 5.872], [5.421, 9.82, 23.112], [7.886, 8.401, 21.77], [2.871, 9.944, 23.225], [1.679, 2.333, 16.106], [1.151, 0.082, 17.168], [1.291, 9.842, 19.505], [3.295, 3.057, 16.94], [10.394, 9.972, 23.268], [9.722, 1.397, 22.915], [6.573, 6.637, 19.531], [0.086, 8.224, 21.167], [7.295, 3.879, 15.337], [9.489, 4.735, 22.783], [4.55, 2.76, 15.567], [3.5, 1.175, 17.79], [3.195, 8.524, 17.749], [7.12, 9.704, 15.732], [0.154, 4.795, 21.126], [2.982, 6.602, 23.153], [7.91, 4.549, 21.599], [4.99, 1.31, 19.187], [0.486, 3.06, 23.062], [8.355, 6.427, 23.243], [6.642, 10.006, 21.542], [8.765, 1.028, 16.771], [4.324, 3.241, 18.948], [5.368, 4.912, 21.118], [2.486, 6.644, 17.748], [5.45, 1.345, 21.307], [7.86, 6.382, 17.92], [4.126, 8.284, 22.664], [1.815, 3.056, 21.536], [7.616, 10.086, 17.815], [2.638, 8.311, 21.249], [1.527, 10.007, 21.619], [7.769, 1.494, 13.977], [4.177, 1.097, 22.916], [0.408, 5.68, 15.803], [1.418, 4.765, 17.376], [9.548, 8.076, 22.82], [0.295, 6.487, 23.124], [3.906, 10.12, 19.563], [2.716, 4.849, 21.309], [9.309, 6.41, 19.357], [5.703, 1.788, 23.924], [5.176, 5.036, 19.079], [4.661, 7.859, 15.058], [8.573, 3.007, 23.624], [6.852, 6.376, 21.726], [0.064, 4.661, 18.989], [7.961, 0.917, 22.194], [1.323, 6.539, 19.444], [4.245, 4.984, 22.818], [8.767, 0.097, 14.79], [0.61, 7.381, 17.163], [6.554, 1.611, 17.919], [6.846, 4.478, 18.085], [3.402, 3.061, 22.987], [5.999, 8.604, 17.612], [8.621, 8.23, 17.625], [4.131, 5.352, 17.03], [5.474, 6.813, 23.1], [2.656, 1.193, 21.395], [1.609, 6.511, 21.555], [7.869, 2.998, 17.102], [6.43, 10.148, 19.544], [5.934, 4.34, 23.604], [0.132, 1.197, 21.209], [4.836, 8.391, 19.166], [2.35, 6.27, 15.434], [10.278, 8.213, 18.914], [6.763, 2.854, 22.684], [2.444, 6.094, 10.996], [4.74, 5.445, 11.779], [9.299, 5.18, 17.016], [5.394, 8.282, 21.104], [9.169, 10.049, 19.141], [6.825, 6.61, 16.088], [3.737, 9.473, 13.618], [6.009, 2.603, 13.94], [6.844, 5.477, 14.727], [0.02, 1.232, 18.799], [1.283, 3.054, 19.517], [4.113, 6.142, 15.34], [6.154, 8.25, 15.899], [8.975, 7.8, 11.738], [2.577, 10.131, 18.22], [2.76, 0.064, 15.067], [9.16, 8.651, 14.214], [5.116, 5.27, 14.15], [3.92, 6.585, 19.273], [9.286, 3.102, 18.56]]}, "structure_after_r2SCAN": {"cell_angstrom": [10.5, 10.5, 29.0], "elements": "Si Si O O Si O Si O Si Si O O O O O O Si O O Si O O Si O O O O O Si O O O O Si O O Si Si O O Si O Si Si O O Si Si O O O O O O Si O O O O O O O Si O O Si O Si Si O O Si O O O O O O Hf O Hf O O O Hf O O O O O O O Hf O O Hf O O O Hf O Hf Hf Hf Hf O Hf O Hf Hf O Hf O O O O O Hf O O Hf Hf O O Hf Hf O O O O O O O O O Hf Hf O O O Hf O Hf Hf O Eu O O O O Eu Eu Al Eu O Al Al O Al O O O O O", "tags": "01010000111000011101111001001111111001100001110001010110001110011110111022211112211121111122122211112122122121122121211221212111121112221121111211111111111111111111", "positions_angstrom": [[4.026, 0.804, 6.045], [7.926, 4.45, 11.041], [7.85, 9.579, 5.199], [10.514, 6.357, 13.413], [6.425, 9.243, 5.957], [7.815, 1.216, 8.413], [9.622, 6.257, 5.874], [5.628, 2.714, 8.692], [4.909, 8.272, 10.365], [10.481, 4.704, 13.001], [1.358, 4.185, 12.239], [0.784, 2.546, 5.354], [5.471, 4.987, 5.405], [0.204, 5.222, 5.174], [9.85, 6.064, 7.493], [6.116, 7.684, 9.483], [6.977, 2.177, 9.427], [1.694, 0.033, 9.746], [6.724, 6.075, 7.466], [6.517, 6.157, 9.088], [0.53, 4.516, 9.818], [10.549, 4.168, 14.506], [1.87, 4.547, 10.753], [9.876, 7.841, 5.527], [8.093, 5.905, 5.365], [4.763, 7.576, 11.829], [2.8, 4.302, 5.293], [1.184, 4.244, 7.367], [9.162, 7.354, 13.232], [6.555, 1.483, 10.832], [1.593, 6.469, 8.558], [2.773, 2.222, 8.662], [3.315, 3.861, 10.318], [4.02, 3.303, 8.788], [5.333, 5.262, 9.707], [3.598, 0.368, 7.579], [8.024, 10.09, 8.323], [2.144, 7.266, 9.829], [3.499, 8.092, 9.55], [4.524, 2.376, 5.889], [1.084, 0.961, 5.657], [5.212, 10.276, 5.573], [9.383, 9.387, 5.769], [8.771, 9.29, 11.236], [6.652, 4.177, 12.042], [0.275, 0.65, 14.598], [1.238, 4.073, 5.755], [2.177, 0.593, 8.367], [4.113, 4.438, 7.546], [5.298, 0.55, 12.965], [6.049, 7.687, 5.558], [5.211, 9.831, 10.648], [2.629, 0.649, 5.177], [8.276, 9.41, 9.726], [6.166, 0.168, 11.66], [6.734, 9.429, 7.559], [9.28, 9.691, 7.374], [1.032, 0.646, 7.245], [7.809, 5.767, 10.057], [9.261, 4.464, 11.981], [0.96, 8.187, 10.383], [10.432, 10.447, 5.076], [4.257, 4.004, 5.989], [8.037, 3.29, 9.901], [7.932, 6.395, 13.603], [1.144, 9.675, 11.028], [10.132, 10.163, 11.423], [0.467, 5.274, 8.387], [1.534, 0.749, 15.582], [7.519, 9.868, 12.115], [2.199, 9.647, 12.189], [6.55, 6.152, 5.872], [5.533, 9.831, 22.952], [7.999, 8.412, 21.61], [2.984, 9.954, 23.065], [1.604, 2.268, 16.236], [1.265, -0.117, 16.986], [1.419, 9.822, 19.363], [3.257, 3.085, 16.953], [10.506, 9.982, 23.108], [9.835, 1.408, 22.755], [6.653, 6.666, 19.375], [0.204, 8.23, 21.015], [7.404, 3.864, 15.303], [9.602, 4.745, 22.622], [4.466, 2.856, 15.534], [3.524, 1.189, 17.734], [3.35, 8.498, 17.607], [7.3, 9.671, 15.614], [0.275, 4.797, 20.98], [3.095, 6.612, 22.993], [8.023, 4.56, 21.438], [5.088, 1.294, 19.046], [0.599, 3.071, 22.902], [8.468, 6.438, 23.083], [6.755, 10.016, 21.382], [8.9, 1.034, 16.669], [4.45, 3.234, 18.833], [5.491, 4.919, 20.971], [2.62, 6.65, 17.652], [5.563, 1.356, 21.146], [8.006, 6.368, 17.837], [4.238, 8.294, 22.504], [1.928, 3.067, 21.376], [7.746, 10.079, 17.695], [2.751, 8.321, 21.089], [1.64, 10.018, 21.459], [7.845, 1.51, 13.916], [4.29, 1.108, 22.756], [0.554, 5.694, 15.713], [1.576, 4.764, 17.267], [9.66, 8.087, 22.66], [0.408, 6.497, 22.964], [4.043, 10.092, 19.417], [2.828, 4.859, 21.149], [9.423, 6.425, 19.274], [5.816, 1.798, 23.764], [5.29, 5.032, 18.942], [4.809, 7.819, 14.997], [8.686, 3.017, 23.464], [6.964, 6.386, 21.566], [0.179, 4.682, 18.872], [8.074, 0.928, 22.034], [1.43, 6.544, 19.306], [4.358, 4.995, 22.658], [8.888, 0.126, 14.68], [0.736, 7.364, 17.048], [6.639, 1.601, 17.756], [6.984, 4.476, 18.008], [3.514, 3.072, 22.827], [6.112, 8.666, 17.481], [8.735, 8.213, 17.519], [4.262, 5.375, 16.981], [5.587, 6.824, 22.94], [2.768, 1.203, 21.235], [1.722, 6.522, 21.395], [7.973, 2.976, 17.034], [6.558, 10.174, 19.401], [6.046, 4.35, 23.444], [0.263, 1.223, 21.057], [4.97, 8.369, 19.034], [2.5, 6.248, 15.338], [10.394, 8.228, 18.785], [6.875, 2.865, 22.524], [2.444, 6.088, 10.957], [4.734, 5.395, 11.789], [9.464, 5.218, 16.932], [5.513, 8.304, 20.962], [9.305, 10.044, 18.992], [6.938, 6.594, 16.047], [3.816, 9.421, 13.564], [6.012, 2.617, 13.901], [6.992, 5.462, 14.692], [0.192, 1.265, 18.556], [1.439, 3.112, 19.355], [4.266, 6.116, 15.296], [6.309, 8.239, 15.802], [9.018, 7.759, 11.663], [2.703, 10.087, 18.082], [2.904, 0.206, 14.955], [9.339, 8.686, 14.083], [5.276, 5.246, 14.125], [4.027, 6.581, 19.18], [9.383, 3.144, 18.476]]}, "run_times": ["melt and quench of 2 cells with the learned potential PET-MAD, 64 runs (164 atoms): 2,429 to 6,359 s each on 4 vCPUs (AMD EPYC, Intel Xeon).", "r²SCAN relaxation in VASP, 128 runs (164 atoms): 1,006 to 4,947 s each on 16 vCPUs (AMD EPYC, Intel Xeon).", "HSE06 single point in VASP, 4 runs (164 atoms): 1,212 to 1,855 s each on 16 vCPUs (AMD EPYC)."]}